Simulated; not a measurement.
{"formula": "Sr2NiRh4As3", "space_group": "P-4m2", "property": "Bader charges", "method": {"name": "r²SCAN, with Bader's analysis of the density", "program": "our DFT code", "known_error": "In our tests on over 100 crystals, our DFT code's and VASP's mean charges of an element differed by 0.01 e in the median, and by about 0.3 e at most, in perchlorates, where our DFT code's match a calculation with all the electrons."}, "notes": ["Sites are numbered by element in the order of the structure's list, and are given only where an element's atoms differ by 0.05 e or more.", "A Bader charge is not an oxidation state: in a salt it's usually smaller, and in an alloy it also counts how the atoms share the space.", "Our own script averages the atoms' charges, and gives any maximum of the density on a bond between two like atoms of a non-metal or metalloid to those atoms.", "Electrons between the atoms, as in an electride, count as an atom's unless the density has a maximum there.", "The remaining notes are on the crystal's structure and ground state.", "r²SCAN can give a metal moments that are too large, or that the real one lacks, and can choose the wrong order."], "caution": "The crystal's structure or ground state is in some doubt; see the notes after the results.", "structure": {"cell": {"a": 4.246, "c": 10.057}, "sites": [["Sr", "2g", 0, 0.5, 0.2424], ["Ni", "1a", 0, 0, 0], ["Rh", "1c", 0.5, 0.5, 0.5], ["Rh", "1d", 0, 0, 0.5], ["Rh", "2g", 0, 0.5, 0.8789], ["As", "1b", 0.5, 0.5, 0], ["As", "2g", 0, 0.5, 0.6352]], "relaxed_in": "r²SCAN", "starting_structure": "a calculated one from the Alexandria database"}, "values": {"mean_charges_e": {"Sr": 1.39, "Ni": 0.03, "Rh": -0.47, "As": -0.31}, "charges_of_unlike_sites_e": {"Rh1": -0.33, "Rh2": -0.32, "Rh3": -0.61}, "mean_basin_volumes_Å3": {"Sr": 16.9, "Ni": 13.8, "Rh": 19.3, "As": 18.8}}, "ground_state": {"method": "r²SCAN", "program": "our DFT code", "energy_above_hull_meV_per_atom": 41, "magnetic_order": "ferromagnetic", "kind_of_order_is_decided_in_this_method": false}, "notes_on_the_results": {"notes": ["The remaining notes are on the crystal's structure and ground state.", "The magnetic order is undecided, since the lowest states are too close to rank with confidence."]}, "run_times": {"this_property": ["Our DFT code, r²SCAN single point with Bader charges (10 atoms, 512 k-points, spin-polarised): 37 s on 16 vCPUs (AMD EPYC)."]}}